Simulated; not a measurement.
{"formula": "Sr5Fe3F19", "space_group": "Cc", "property": "orbital make-up of the electronic states", "method": {"name": "r²SCAN+U (U = 2.5 eV on Fe), with Löwdin's projections of the states", "program": "our DFT code", "known_error": "In our tests on eleven compounds of Cr to Ni, VASP's U, which acts on other orbitals than our DFT code's, gave the d states 1 to 9 points more of the valence edge, in one made the lowest empty state another band's, and moved the d states' centre up by up to 0.4 eV and the anion's p down by up to 0.6 in the five where those were compared, while another choice of orbitals often changes a share by 10 to 60% of itself."}, "notes": ["Our DFT code projects the states on free atoms' orbitals, made orthogonal by Löwdin's method, and our own script averages over energy, so counts and shares are approximate.", "A shell's centre is the mean energy of the middle 80% of its filled states, over all its element's atoms, and its marks are the means around their 10% and 90% points. Its count includes its share of the bonds, so a formally empty shell has one too.", "What a shell has below the lowest energy that is counted, as in the 2s bands of N, O and F, is left out, so its count can be short.", "Energies are from the valence-band top, and states are counted down to −12 eV. A shell may have gaps between its marks, so its centre is a mean and needn't be a level. Weight in a distant band can pull a mark far out, and the centre too.", "The U lowers the filled states of the shell that it acts on and raises the empty ones, so these figures depend on its size.", "The shares of the highest filled and the lowest empty state are means over any states that are degenerate with them. Those within 0.3 eV can differ, since a flatter band nearby can outweigh that state.", "The rest of the states lies in shells that aren't named, such as most elements' outer s, or in no orbital, as between the atoms. Most metals' empty p shells aren't projected on, so their neighbours' counts and shares take in part of that weight.", "The empty d shell of Sr is projected on for the shares, and not for the counts.", "The d shell of Sr is wide enough to take in part of the neighbours' states, so its weight in the filled states can be too high.", "The remaining notes are on the crystal's structure and ground state.", "In our tests on five chlorides and bromides, the gap in r²SCAN with a U was up to 1.5 eV too narrow. We have tested no fluoride, whose gap may be several eV too narrow.", "r²SCAN+U can choose the wrong magnetic order, or give one to a crystal that really has none."], "caution": "The crystal's structure or ground state is in some doubt; see the notes after the results.", "values": {"filled_shells": {"Fe 3d": {"electrons_per_atom": 5.5, "centre_eV": -5.11, "lower_mark_eV": -6.3, "upper_mark_eV": -1.3}, "F 2p": {"electrons_per_atom": 5.7, "centre_eV": -2.03, "lower_mark_eV": -3.8, "upper_mark_eV": -0.7}}, "shares_within_0.3_eV_of_the_valence_band_top_percent": {"F 2p": 77, "Fe 3d": 20, "Sr 4d": 1, "the rest": 2}, "shares_within_0.3_eV_of_the_conduction_band_bottom_percent": {"Fe 3d": 92, "F 2p": 8}, "shares_of_the_highest_filled_state_percent": {"F 2p": 76, "Fe 3d": 22, "Sr 4d": 1, "the rest": 2}, "shares_of_the_lowest_empty_state_percent": {"Fe 3d": 92, "F 2p": 7}}, "structure": {"cell": {"a": 16.101, "b": 14.229, "c": 7.323, "beta": 116.89}, "sites": [["Sr", "4a", 0, 0.0269, 0], ["Sr", "4a", 0.0496, 0.271, 0.3566], ["Sr", "4a", 0.2208, 0.4359, 0.054], ["Sr", "4a", 0.2496, 0.0668, 0.5341], ["Sr", "4a", 0.4172, 0.2272, 0.2392], ["Fe", "4a", 0.1499, 0.1715, 0.9342], ["Fe", "4a", 0.3191, 0.3351, 0.6401], ["Fe", "4a", 0.4751, 0.0014, 0.4489], ["F", "4a", 0.0365, 0.384, 0.0677], ["F", "4a", 0.0497, 0.0945, 0.7489], ["F", "4a", 0.0591, 0.2033, 0.0391], ["F", "4a", 0.084, 0.0983, 0.3894], ["F", "4a", 0.0908, 0.4452, 0.5054], ["F", "4a", 0.0919, 0.2728, 0.7398], ["F", "4a", 0.1747, 0.0676, 0.1364], ["F", "4a", 0.2244, 0.2386, 0.559], ["F", "4a", 0.2314, 0.403, 0.3941], ["F", "4a", 0.2383, 0.1033, 0.8705], ["F", "4a", 0.244, 0.2548, 0.1052], ["F", "4a", 0.2696, 0.415, 0.7841], ["F", "4a", 0.3562, 0.063, 0.3506], ["F", "4a", 0.376, 0.3855, 0.2456], ["F", "4a", 0.39, 0.2576, 0.5426], ["F", "4a", 0.4029, 0.4377, 0.6721], ["F", "4a", 0.406, 0.2844, 0.9082], ["F", "4a", 0.4145, 0.1053, 0.7892], ["F", "4a", 0.4711, 0.0564, 0.186]], "relaxed_in": "r²SCAN+U (U = 2.5 eV on Fe)", "starting_structure": "a calculated one from the Materials Project"}, "ground_state": {"method": "r²SCAN+U", "program": "our DFT code", "energy_above_hull_meV_per_atom": 10, "magnetic_order": "antiferromagnetic", "kind_of_order_is_decided_in_this_method": false}, "notes_on_the_results": {"notes": ["The remaining notes are on the crystal's structure and ground state.", "The crystal's relaxation began in space group P1 with 54 atoms in the primitive cell, and ended within 0.03 Å of the higher symmetry of space group Cc.", "The magnetic order is undecided, since the lowest states are too close to rank with confidence."]}, "run_times": {"this_property": ["Our DFT code, r²SCAN+U single point with density of states, 2 runs (54 atoms, 36 k-points, 324-point k-mesh for the density of states, spin-polarised): 23 to 27 min each on 16 vCPUs (AMD EPYC).", "Of these, the runs added for the analysis of the shells (methods run: r²SCAN+U) used 6.0 vCPU-hours.", "Of these, the runs added for the analysis of the band edges (methods run: r²SCAN+U) used 7.1 vCPU-hours.", "A calculation may also rest on runs that weren't added for it."]}}